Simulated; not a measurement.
{"formula": "La2CuSbS5", "space_group": "Ima2", "property": "Mössbauer parameters", "of": {"nucleus": "121Sb"}, "method": {"name": "r²SCAN", "program": "dft", "known_error": "In our tests its isomer shifts missed 16 measured ones by 0.5 mm/s on average, and its quadrupole couplings missed 83 measured ones of various elements, three of them Sb's, by 10% in the median."}, "notes": ["The parameters are for atoms at rest. The coupling is eQVzz, for a tabulated quadrupole moment Q of −543 mb (Stone, IAEA, INDC(NDS)-0833, 2021).", "The isomer shift is against InSb, from the density at the nucleus by a straight line that is fitted to measured shifts. In our tests that line put InSb itself at +0.47 mm/s, and not at zero. How well it ranks similar crystals hasn't been tested.", "Spin–orbit coupling is left out, which can move the gradients at and beside Sb. In our tests it moved some heavy elements' by next to nothing, and Bi's in Bi₂Se₃ by over half.", "The remaining notes are on the crystal's structure and ground state.", "r²SCAN puts Cu's and Ag's filled d levels too high, so such a compound's gap is typically 0.6 to 1.1 eV too narrow, and can close."], "structure": {"cell": {"a": 13.3, "b": 7.602, "c": 7.71}, "sites": [["La", "4a", 0, 0, 0], ["La", "4b", 0.25, 0.137, 0.3873], ["Cu", "4a", 0, 0, 0.5356], ["Sb", "4b", 0.25, 0.6764, 0.2223], ["S", "4b", 0.25, 0.5107, 0.4996], ["S", "8c", 0.1019, 0.6574, 0.8328], ["S", "8c", 0.1044, 0.1814, 0.672]], "relaxed_in": "r²SCAN", "starting_structure": "a calculated one from the Materials Project"}, "values": {"sites": {"Sb": {"isomer_shift_mm_per_s": -4.57, "quadrupole_coupling_mm_per_s": 10.16, "Vzz_1e21_V_per_m2": -23.2, "asymmetry": 0.2, "Vzz_axis": "at 58° to its shortest bond (to S)"}}}, "ground_state": {"method": "r²SCAN", "program": "dft", "energy_above_hull_meV_per_atom": 2, "magnetic_order": "none"}, "notes_on_the_results": {"notes": ["By Löwdin's projections, Sb's valence shell holds 1.76 s and 2.42 p electrons, of which the p orbital along the axis of Vzz holds 0.96 electrons, and the two across it 0.73 each on average. These counts move charge from anions to cations, so they compare only between sites with like neighbours, and to about 0.03 electron. They can explain a change of tens of percent in a gradient, but no smaller one. In a few test crystals an s electron was worth about −19 mm/s of shift, and a p electron +1."]}, "run_times": {"this_property": ["r²SCAN single point with electric field gradients (18 atoms, 5×5×5 k-mesh): 28 s on 4 vCPUs (AMD EPYC).", "r²SCAN single point (18 atoms, 5×5×5 k-mesh): 39 s on 4 vCPUs (AMD EPYC).", "Together these used 4.5 vCPU-minutes."]}}